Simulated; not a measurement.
{"formula": "ZrI2", "space_group": "P2_1/m", "property": "point defect", "of": {"defect": "Zr vacancy", "site": ["Zr", "2e", 0.6877, 0.25, 0.0034]}, "method": {"name": "HSE06 supercell at one k-point, with the atoms held where r²SCAN+rVV10 left them after a search in PBEsol, and corrected for its size", "program": "VASP 6.6.1, with our DFT code for the band gap and the permittivities, and pydefect 0.10.1 for the correction"}, "notes": ["VASP then ran HSE06 on three of the defect's structures and on the perfect cell, with the atoms held. Those are the states that were stable in r²SCAN or might become so, and the hybrid hasn't tested any other charge. The valence-band top is the perfect cell's highest level, moved by r²SCAN's step from its k-point to the true top, and the gap of 0.7 eV is HSE06's by our DFT code. These values leave out spin–orbit coupling, which hardly changes the ground state's gap."], "caution": "Some of these results are doubtful; see the notes after them.", "structure": {"cell": {"a": 6.863, "b": 3.75, "c": 15.07, "beta": 95.69}, "sites": [["Zr", "2e", 0.1866, 0.25, 0.497], ["Zr", "2e", 0.6877, 0.25, 0.0034], ["I", "2e", 0.1032, 0.25, 0.1092], ["I", "2e", 0.3877, 0.25, 0.8533], ["I", "2e", 0.5547, 0.25, 0.3908], ["I", "2e", 0.9494, 0.25, 0.6466]], "relaxed_in": "r²SCAN+rVV10", "starting_structure": "a measured one from the Crystallography Open Database"}, "values": {"stable_charges": null, "transition_levels": null}, "ground_state": {"method": "r²SCAN+rVV10", "program": "our DFT code", "energy_above_hull_meV_per_atom": 0, "magnetic_order": "none"}, "notes_on_the_results": {"notes": ["Charges from +2 to −2 were calculated, in a supercell of 48 atoms whose images lie 10.2 Å apart. There, at one mean-value k-point, away from Γ, VASP relaxed twelve defect structures with PBEsol, and then, with r²SCAN+rVV10, the best at each charge that the defect held. A relaxation stops, often at its first step in the second functional, once it is predicted to gain under 4 meV more in the first or 8 meV in the second, and that gain is counted. One that runs out of steps may have up to 50 meV left. The size correction (after Kumagai and Oba) uses a static permittivity taken as 5 to 25 by axis. In our DFT code's perturbation theory with r²SCAN a polar vibration is too near zero in frequency to fix the permittivity, and that vibration is taken as real and very soft. That functional gives this crystal a direct gap of only 0.40 eV, so the permittivity is a rough one, from a coarse k-mesh that avoids the points of high symmetry. Of two sites it is on the one that is lowest at a charge of 0, by 0.01 eV in PBEsol. Its other charges were started only there, and on another site its levels may differ.", "Its levels in HSE06 aren't settled, since not every run finished soundly.", "Counting from the valence-band top, the study from r²SCAN+rVV10's energies, in the same gap, has (0/−1) at 0.56 eV.", "These further numbers aren't settled. By HSE06's own states, at 0 and −1, (0/−1) lies 0.06 eV below the conduction-band bottom.", "The remaining notes are on the crystal's structure and ground state.", "In r²SCAN+rVV10, a gap as narrow as this crystal's is often half the real one, or less."], "on_the_method": {"known_error": "This sort of defect wasn't checked systematically, but donors' levels deeper than 0.1 eV were 0.3 eV from measured ones on average, and anion vacancies' 0.5 eV."}}, "run_times": {"this_property": ["Our DFT code, r²SCAN single point, 2 runs (12 atoms): 16 s (24 k-points) and 30 s (100 k-points) on 4 vCPUs (AMD EPYC).", "Our DFT code, r²SCAN single point with band energies (12 atoms, 60 k-points, bands at 126 k-points): 21 s on 16 vCPUs (AMD EPYC).", "Our DFT code, r²SCAN single point with band energies, 2 runs (12 atoms, 60 k-points): 29 s (bands at 24 k-points) and 29 s (bands at 15 k-points) on 4 vCPUs (AMD EPYC).", "Our DFT code, HSE06 single point with band energies, 3 runs (12 atoms, 40 k-points): from 3.2 min (bands at 9 k-points) to 3.4 min (bands at 8 k-points) on 32 vCPUs (AMD EPYC), summing to 9.8 min.", "Our DFT code, r²SCAN single point with band energies (12 atoms, 70 k-points, bands at 4 k-points): 17 s on 4 vCPUs (AMD EPYC).", "Our DFT code, r²SCAN DFPT permittivity and Born charges with their ground state (12 atoms, 24 k-points): 4.2 min on 16 vCPUs (AMD EPYC).", "Our DFT code, r²SCAN DFPT Γ-point phonons with their ground state (12 atoms, 24 k-points): 13 min on 16 vCPUs (AMD EPYC).", "pydefect, finite-size charge corrections, 11 runs: 2 to 3 s each on 4 vCPUs, summing to 29 s.", "Its runs, timed or not, include those on the perfect crystal, and the semilocal search for the defect's structures."]}}